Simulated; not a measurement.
{"formula": "TiSe2", "space_group": "P-3m1", "property": "the elastic constants, and the bulk, shear and Young's moduli, in a hybrid", "method": {"name": "small strains in a hybrid, starting from the crystal as relaxed in r²SCAN0", "program": "dft", "run_in": "r²SCAN0", "as_run": ["The DFT code strained the relaxed crystal in r²SCAN0. Its stresses aren't corrected for its coarse k-mesh, since r²SCAN may not hold this insulator's state."], "by_quantity": ["bulk modulus: r²SCAN0, Hill's mean"], "in_general": "The crystal is strained slightly along each independent direction, in the hybrid that relaxed it and its own magnetic order. Each cell's atoms are relaxed on a coarse k-mesh, and r²SCAN's change of stress on a fine one corrects for that, except in a magnetic or correlated insulator, or where a strain nearly closes r²SCAN's gap. The moduli are Hill's means at 0 K. The DFT code relaxes the crystal and each strained cell's atoms, and gives the stresses. Our own scripts combine them and fit the constants."}, "caution": "Some of these results are doubtful; see the notes after them.", "structure": {"cell": {"a": 3.563, "c": 6.359}, "sites": [["Ti", "1a", 0, 0, 0], ["Se", "2d", "1/3", "2/3", 0.2353]], "relaxed_in": "r²SCAN0", "starting_structure": "a measured one from the Crystallography Open Database"}, "values": {"bulk_modulus_in_GPa": 27, "shear_modulus_in_GPa": 20, "Young's_modulus_in_GPa": 49}, "notes_on_the_results": {"notes": ["The DFT code strained the relaxed crystal in r²SCAN0. Its stresses aren't corrected for its coarse k-mesh, since r²SCAN may not hold this insulator's state.", "Elastic constants in GPa (atoms relaxed under strains of about 1%, x along a and y in the plane of a and b): C₁₁ = 129, C₁₂ = 25.9, C₁₃ = 4.4, C₃₃ = 17.5, C₄₄ = 6.7, C₁₄ = −1.6.", "A polycrystal, by Hill's mean: bulk modulus 26.9 GPa, shear modulus 20.4 GPa, Young's modulus 48.9 GPa, Poisson's ratio 0.20. The crystal is so anisotropic that the mean is only a rough guide, since Reuss's and Voigt's bounds put the bulk modulus between 15.5 and 38.4 GPa and the shear modulus between 11.7 and 29.1 GPa."]}, "run_times": {"this_calculation": ["r²SCAN0 relaxation in a fixed cell for the elastic constants, 5 runs (3 atoms, 375 k-points): from 18 s (1 step) to 33 s (3 steps) on 16 vCPUs, summing to 2.1 min."]}}